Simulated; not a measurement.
{"formula": "MgAu2Zn5", "space_group": "Immm", "property": "relaxed structure and formation energy", "method": {"name": "r²SCAN", "program": "our DFT code", "known_error": "On alloys and other crystals with few anions or none in our tests, it missed measured formation enthalpies by 0.05 eV per atom and volumes by 1.5% on average. Its competing phases and elements may have used any of our builds. Put on one zero, their energies agreed within 0.13 meV per atom in nine of ten, but about one magnetic run in fifty ended in another state."}, "notes": ["DFT took every step of the relaxation. No distortion of lower symmetry was looked for, except any that an order of spins or orbitals brings, so the crystal may be unstable against one.", "The values with spin–orbit coupling rest on a further run, with no atom moved. All the others leave it out. In our tests on six compounds, our DFT code and VASP differed by 0.01 eV per atom on average in the coupling's effect on the formation energy.", "The hull is built from a list of measured and predicted phases of these elements, in the same method. Most of those were relaxed by a learned potential and then loosely by DFT, which in a few left the potential's cell as it was.", "In our tests the cohesive energies of 22 transition metals missed by 0.4 eV per atom on average, and a compound carries its elements' errors in proportion.", "The states at the Fermi level are averaged over about 0.1 eV.", "A label such as Zn1 counts that element's sites, in the structure's order.", "The formation energy is relative to hcp Mg, fcc Au and hcp Zn.", "Our list of phases has no other structure of this formula, so none was compared."], "caution": "Some of these results are doubtful; see the notes after them.", "structure": {"cell": {"a": 4.235, "b": 7.755, "c": 8.302}, "sites": [["Mg", "2a", 0, 0, 0], ["Au", "4j", 0.5, 0, 0.1951], ["Zn", "2d", 0.5, 0, 0.5], ["Zn", "8l", 0, 0.1685, 0.339]], "relaxed_in": "r²SCAN", "before_relaxation": {"source": "a calculated one from the Alexandria database", "space_group": "Immm", "cell": {"a": 4.071, "b": 7.967, "c": 8.857}, "sites": [["Mg", "2a", 0, 0, 0], ["Au", "4j", 0.5, 0, 0.2053], ["Zn", "2d", 0.5, 0, 0.5], ["Zn", "8l", 0, 0.1753, 0.3459]]}}, "values": {"formation_energy_eV_per_atom": -0.161, "energy_above_hull_meV_per_atom": 87, "cohesive_energy_eV_per_atom": 2.15, "band_gap_eV": 0.0, "states_at_fermi_level_per_eV_per_atom": 0.28, "unenhanced_sommerfeld_coefficient_mJ_per_K2_per_mol_of_atoms": 0.66, "density_g_per_cm3": 9.08, "volume_Å3_per_atom": 17.04, "magnetic_order": "none", "formation_energy_with_spin_orbit_eV_per_atom": -0.175, "band_gap_with_spin_orbit_eV": 0.0, "states_at_fermi_level_with_spin_orbit_per_eV_per_atom": 0.28, "dimensions_of_bonding": 3, "is_polar": false, "nearest_neighbours_Å": {"Au–Zn": 2.53, "Mg–Au": 2.67}, "neighbours": {"Mg": "4 Au at 2.67 Å and 4 Zn at 3.10 Å", "Au": "7 Zn (1 at 2.53, 2 at 2.59 and 4 at 2.76 Å), 2 Mg at 2.67 Å and 1 Au at 3.24 Å", "Zn1": "2 Au at 2.53 Å (180° apart) and 8 Zn at 2.82 Å", "Zn2": "3 Au (1 at 2.59 and 2 at 2.76 Å), 6 Zn at 2.61 to 2.87 Å and 1 Mg at 3.10 Å"}, "lowest_mixture_of_other_formulas": [{"formula": "AuZn3", "space_group": "Pm-3n", "share_of_atoms": 0.5, "formation_energy_eV_per_atom": -0.18, "structure_is_from": "the Materials Project"}, {"formula": "MgAuZn", "space_group": "Cmcm", "share_of_atoms": 0.375, "formation_energy_eV_per_atom": -0.421, "structure_is_from": "Alexandria"}, {"formula": "Zn", "share_of_atoms": 0.125}], "energy_above_that_mixture_meV_per_atom": 87, "lower_form_from_a_second_start": {"space_group": "Immm", "cell": {"a": 3.09, "b": 8.489, "c": 9.857}, "sites": [["Mg", "2a", 0, 0, 0], ["Au", "4j", 0.5, 0, 0.2304], ["Zn", "2d", 0.5, 0, 0.5], ["Zn", "8l", 0, 0.2137, 0.3669]]}}, "notes_on_the_results": {"notes": ["Started from a learned potential's guess instead, DFT relaxes the crystal into another form, with space group Immm and 16.16 Å³ per atom, which is 51 meV per atom lower, and which the energy above the hull doesn't count.", "Neighbours in that form: Mg has 4 Au at 2.75 Å, 2 Mg at 3.09 Å and 8 Zn at 3.17 Å. Au has 7 Zn (2 at 2.61, 1 at 2.66 and 4 at 2.74 Å), 2 Mg at 2.75 Å and 2 Au at 3.09 Å. Zn1 has 2 Au at 2.66 Å and 10 Zn (8 at 2.72 and 2 at 3.09 Å) [cuboctahedron]. Zn2 has 3 Au (1 at 2.61 and 2 at 2.74 Å), 7 Zn at 2.62 to 3.09 Å and 2 Mg at 3.17 Å.", "The other values and the later notes are of the crystal, and not of that form.", "No lower state came from starting with parallel spins."]}, "run_times": {"relaxation_and_ground_state": ["The learned potential PET-MAD, first guess at the structure, which DFT may not use (8 atoms): 17 s on 4 vCPUs (AMD EPYC).", "Our DFT code, r²SCAN single point, 10 runs (8 atoms): from 7 s (81 k-points, spin-polarised) to 18 s (720 k-points) on 4 vCPUs, summing to 1.9 min.", "Our DFT code, r²SCAN relaxation, 3 runs (8 atoms): from 7 s (320 k-points, 4 steps) to 14 s (768 k-points, 5 steps) on 16 vCPUs, summing to 29 s.", "Our DFT code, r²SCAN relaxation, 2 runs (8 atoms): 6 s (144 k-points, 3 steps) and 13 s (135 k-points, 7 steps) on 4 vCPUs (AMD EPYC).", "Our DFT code, r²SCAN single point with band energies (8 atoms, 375 k-points, bands at 282 k-points): 10 s on 16 vCPUs (AMD EPYC).", "Our DFT code, r²SCAN single point with density of states (8 atoms, 144 k-points, 1,152-point k-mesh for the density of states): 14 s on 4 vCPUs (AMD EPYC).", "Our DFT code, r²SCAN+SOC single point with density of states (8 atoms, 144 k-points, 1,152-point k-mesh for the density of states): 23 s on 16 vCPUs (AMD EPYC).", "Together these used 28 vCPU-minutes."]}}